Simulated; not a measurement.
{"formula": "YAgW2O8", "space_group": "P2/c", "property": "band gap", "method": {"name": "HSE06, without phonons or spin–orbit coupling, but for the values that name the coupling", "program": "dft", "known_error": "In our tests on 25 oxides of early transition metals to which it gave 2 to 4 eV, HSE06 missed the measured gap, mostly an edge of absorption, by 0.4 eV on average, and was usually too wide."}, "notes": ["HSE06's band edges were sought on its k-mesh, at points where the ground state's bands lie at or near their edges, and where its own levels pointed to a narrower gap. So a place that symmetry doesn't fix is usually taken from those bands, and is only rough.", "The change that spin–orbit coupling makes to the gap is from HSE06 made self-consistent with it.", "Coordinates of k are in the reciprocal axes of the conventional cell."], "structure": {"cell": {"a": 5.175, "b": 5.803, "c": 11.096, "beta": 113.39}, "sites": [["Ag", "2e", 0, 0.2076, 0.25], ["Y", "2f", 0.5, 0.7809, 0.25], ["W", "4g", 0.2597, 0.3188, 0.0094], ["O", "4g", 0.1349, 0.3917, 0.5932], ["O", "4g", 0.2492, 0.1105, 0.1241], ["O", "4g", 0.2879, 0.1309, 0.8873], ["O", "4g", 0.3814, 0.432, 0.3862]], "relaxed_in": "r²SCAN", "starting_structure": "a calculated one from the Materials Project"}, "values": {"band_gap_eV": 3.29, "gap_type": "indirect", "valence_top_at": "zone-boundary point k = (0.5, 0.5, 0)", "conduction_bottom_at": "zone-boundary point k = (0, 0.5, 0)", "least_direct_gap_eV": 3.5, "least_direct_gap_at": "near k = (0.23, 0.49, 0.03)", "band_gap_with_spin_orbit_eV": 3.25, "least_direct_gap_with_spin_orbit_eV": 3.44}, "ground_state": {"method": "r²SCAN", "program": "dft", "energy_above_hull_meV_per_atom": 24, "band_gap_eV": 2.23, "band_gap_with_spin_orbit_eV": 2.18, "magnetic_order": "none"}, "notes_on_the_results": {"notes": ["The remaining notes are on the crystal's structure and ground state.", "The crystal lies 24 meV per atom above another structure of this formula, one from the Materials Project in space group C2/m."]}, "run_times": {"this_property": ["HSE06 single point with band energies, 2 runs (24 atoms): 23 s (18 k-points, bands at 3 k-points) and 33 s (36 k-points, bands at 7 k-points) on 16 vCPUs (AMD EPYC).", "HSE06+SOC single point with band energies (24 atoms, 18 k-points, bands at 3 k-points): 81 s on 32 vCPUs (AMD EPYC).", "Together these used 58 vCPU-minutes."]}}